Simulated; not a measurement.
{"formula": "NaCl", "space_group": "Fm-3m", "property": "dielectric response", "method": {"name": "r²SCAN perturbation theory, at 0 K", "program": "dft", "known_error": "In our tests against measurements, in r²SCAN, electronic permittivities of main-group and closed-shell compounds were typically 4% too high (65 crystals), and static ones under 20 were 4% off (85, mostly measured at room temperature)."}, "notes": ["The indices and the reflectance, at normal incidence, hold well below the gap and above the vibrations, and the polarisability is by Clausius and Mossotti's relation.", "The listed frequencies are harmonic, at Γ and transverse, with each degenerate set given once. Stability away from Γ wasn't calculated.", "The remaining notes are on the crystal's structure and ground state.", "The gap of a halide in r²SCAN is typically 25 to 35% too narrow, by our tests."], "structure": {"cell": {"a": 5.608}, "sites": [["Na", "4a", 0, 0, 0], ["Cl", "4b", 0.5, 0.5, 0.5]], "relaxed_in": "r²SCAN", "starting_structure": "a measured one from the Crystallography Open Database"}, "values": {"static_permittivity": 5.5, "electronic_permittivity": 2.41, "ionic_permittivity": 3.08, "refractive_index": 1.55, "principal_refractive_indices": [1.554, 1.554, 1.554], "birefringence": 0.0, "reflectance_below_the_gap": 0.047, "electronic_polarisability_Å3_per_formula_unit": 3.37, "static_permittivity_tensor": [[5.5, 0, 0], [0, 5.5, 0], [0, 0, 5.5]], "electronic_permittivity_tensor": [[2.41, 0, 0], [0, 2.41, 0], [0, 0, 2.41]], "born_charges_e": [{"site": "Na", "mean": 1.08}, {"site": "Cl", "mean": -1.08}], "infrared_active_frequencies_cm-1": [174], "permittivity_that_each_adds": [3.08], "other_optical_frequencies_cm-1": [], "highest_polar_longitudinal_frequency_cm-1": 262}, "measured": ["The measured highest infrared-active phonon that isn't an LO mode is 164 cm⁻¹, by far-infrared transmission, on a film (Fuller, thesis, 1965).", "The measured static permittivity is 5.43, at 4.2 K (quoted by Li, Journal of Physical and Chemical Reference Data, 1976).", "The measured electronic permittivity is 2.34 (quoted by Onishi and Fu, arXiv:2406.06783, 2024).", "The measured refractive index is 1.527, for light of 1.768 μm, at 293 K (quoted by Durvasula and Murarka, GACIAC HB-84-01, 1984).", "A measured frequency includes anharmonicity, which a harmonic one leaves out, and a mode that the measurement doesn't see can lie higher.", "A static permittivity can change greatly with temperature where a phonon is soft.", "An index that is measured with visible or near-infrared light lies above its long-wavelength limit, and the more so the nearer the light is to the gap.", "Measured: electronic permittivity 2.25 (table mostly at 300 K).", "Measured: electronic permittivity 2.25 (cubic).", "Measured: electronic permittivity 2.35.", "Measured: refractive index 1.54 (rock salt, at 2000 nm).", "Measured: refractive index 1.544 (halite, cubic, at 589 nm).", "Measured: refractive index 1.544 (rocksalt, white light).", "Measured: static permittivity 5.9.", "Measured: static permittivity 5.9 (rocksalt, at 1 kHz).", "Measured: static permittivity 5.9 (halite, at 1 MHz).", "Measured: zone-centre LO phonon 264 cm⁻¹ (NaCl structure, 80 K, inelastic neutron scattering).", "Measured: zone-centre LO phonon 33.4 meV (300 K).", "Measured: zone-centre LO phonon 264 cm⁻¹ (cubic)."], "ground_state": {"method": "r²SCAN", "program": "dft", "energy_above_hull_meV_per_atom": 0, "magnetic_order": "none"}, "notes_on_the_results": {"notes": ["The ions' part of the static permittivity comes from the vibration at 174 cm⁻¹, whose kinetic energy is 61% Na and 39% Cl.", "The structure's symmetry forbids piezoelectricity."]}, "run_times": {"this_property": ["r²SCAN DFPT Γ-point phonons, permittivity and Born charges with their ground state (2 atoms, 6×6×6 k-mesh, further k-points of its own for the field's response): 5 s on 4 vCPUs (AMD EPYC)."]}}